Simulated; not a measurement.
{"material": "amorphous Si₀.₉Ba₀.₁O₁.₃₈N₀.₃₅ on GaN", "family": "amorphous insulators on GaN and silicon carbide", "design": {"channel": "GaN", "host": "Si", "guest": "Ba", "share": 0.1, "nitrogen": 0.2}, "what": "one periodic stack of amorphous Si₀.₉Ba₀.₁O₁.₃₈N₀.₃₅ and GaN(0001), with two interfaces", "formula": "Ba5Ga120H18N138O71Si42", "method": "Quenched from the melt with the learned potential PET-MAD, and partly relaxed in r²SCAN with the channel's inner planes held. The barriers use this stack's line-up, HSE06 edges for the channel, and dielectric-dependent PBE0 edges for the vibrating glass. The channel is two mirrored halves, whose backs are capped with hydrogen and face each other across a gap.", "check_against_measurements": {"summary": "Barriers for holes were compared with 18 photoemission values from three groups, mostly of simple oxides on GaN. A change of insulator within one group's values was 0.63 eV off, against 1.03 eV for predicting no change, but among the metal oxides alone it was hardly better than predicting no change. Barriers for electrons failed the same check (1.6 eV off, no better than no change), and oxynitrides, the interface's own dipole and the other properties are unchecked.", "properties": {"barrier for holes": {"bar": "missed, with an error in a change of 0.63 eV, where 0.5 was allowed and predicting no change gives 1.03", "least_change_taken_as_resolved": "0.65 eV"}}, "failed": {"barrier for electrons": "an error in a change of 1.63 eV, against a bar of 0.50 and 1.60 for predicting no change"}}, "known_limit": "Against 12 measured cases on GaN and SiC, ten of this method's conduction edges were within about 0.8 eV, as often high as low. MgO's was about 3 eV too low, and that of an oxide of Al and Ti 1.5 eV too high. So a change in the barrier for electrons between insulators was no better than predicting none.", "caveats": ["By our own rule, a cell is partly crystallised if its cations' strongest Bragg peak is over half a perfect crystal's. Glassy ones have 0.15 to 0.4 of it, and some lie between.", "The hybrid's gaps of these glasses can miss those of real films by about 2 eV either way. Silica's is 9.9 eV against a measured 8.9 (Afanas'ev and Stesmans, 2000), and MgO's barriers on GaN are 2.3 eV for holes and 0.1 for electrons, against a measured 1.2 and 2.8 (Supardan and colleagues, 2019)."], "against_photoemission": "This very pair wasn't compared. In the check's SiO₂ on GaN, the barrier for holes is within 0.1 eV of the median of 2 series of measurements (whose values span 1.2 eV). Nitrogen moves the valence edge, and this design may miss by another amount.", "quench_ps": 13.8, "partly_crystallised": false, "strongest_bragg_peak_of_the_cations": 0.235, "barriers_ev": {"electrons": 3.495, "holes": 0.486}, "r2scan_gap_at_one_k_point_ev": 1.041, "largest_force_left_ev_angstrom": 0.083, "structure_from_learned_potential": {"lattice_angstrom": [[9.567, 5.524, 0.0], [-9.567, 5.524, 0.0], [0.0, 0.0, 48.414]], "sites_fractional": [["Ga", 0.0032, 0.5067, 0.5795], ["Ga", 0.1708, 0.8349, 0.5808], ["Ga", 0.0054, 0.0001, 0.5827], ["Ga", 0.1698, 0.3382, 0.5795], ["Ga", 0.3365, 0.6725, 0.5776], ["Ga", 0.3349, 0.1733, 0.5803], ["Ga", 0.5003, 0.5036, 0.5744], ["Ga", 0.6654, 0.8368, 0.577], ["Ga", 0.5131, 0.01, 0.5834], ["Ga", 0.6704, 0.3352, 0.5727], ["Ga", 0.8244, 0.6684, 0.5801], ["Ga", 0.849, 0.1668, 0.5828], ["N", 0.1676, 0.6716, 0.5656], ["N", 0.34, 0.0056, 0.5695], ["N", 0.1662, 0.1669, 0.5665], ["N", 0.3327, 0.5039, 0.5645], ["N", 0.5011, 0.8439, 0.5657], ["N", 0.5038, 0.3357, 0.5646], ["N", 0.6647, 0.6701, 0.5633], ["N", 0.8391, 0.9997, 0.5669], ["N", 0.6796, 0.1711, 0.5675], ["N", 0.8341, 0.5056, 0.5665], ["N", 0.0004, 0.8298, 0.5679], ["N", 0.0023, 0.3386, 0.5671], ["Ga", 0.1666, 0.6677, 0.5257], ["Ga", 0.3348, 0.0005, 0.5272], ["Ga", 0.1656, 0.1659, 0.5264], ["Ga", 0.3319, 0.5002, 0.5249], ["Ga", 0.5, 0.8351, 0.5258], ["Ga", 0.4991, 0.3329, 0.5243], ["Ga", 0.6672, 0.6677, 0.5243], ["Ga", 0.8353, 0.0004, 0.5265], ["Ga", 0.6684, 0.1645, 0.5261], ["Ga", 0.8352, 0.5027, 0.5254], ["Ga", 0.0002, 0.8332, 0.5269], ["Ga", 0.9999, 0.3336, 0.5265], ["N", 0.0, 0.5, 0.5127], ["N", 0.1667, 0.8333, 0.5127], ["N", 0.0, 0.0, 0.5127], ["N", 0.1667, 0.3333, 0.5127], ["N", 0.3333, 0.6667, 0.5127], ["N", 0.3333, 0.1667, 0.5127], ["N", 0.5, 0.5, 0.5127], ["N", 0.6667, 0.8333, 0.5127], ["N", 0.5, 0.0, 0.5127], ["N", 0.6667, 0.3333, 0.5127], ["N", 0.8333, 0.6667, 0.5127], ["N", 0.8333, 0.1667, 0.5127], ["Ga", 0.0, 0.5, 0.4722], ["Ga", 0.1667, 0.8333, 0.4722], ["Ga", 0.0, 0.0, 0.4722], ["Ga", 0.1667, 0.3333, 0.4722], ["Ga", 0.3333, 0.6667, 0.4722], ["Ga", 0.3333, 0.1667, 0.4722], ["Ga", 0.5, 0.5, 0.4722], ["Ga", 0.6667, 0.8333, 0.4722], ["Ga", 0.5, 0.0, 0.4722], ["Ga", 0.6667, 0.3333, 0.4722], ["Ga", 0.8333, 0.6667, 0.4722], ["Ga", 0.8333, 0.1667, 0.4722], ["N", 0.1667, 0.6667, 0.459], ["N", 0.3333, 1.0, 0.459], ["N", 0.1667, 0.1667, 0.459], ["N", 0.3333, 0.5, 0.459], ["N", 0.5, 0.8333, 0.459], ["N", 0.5, 0.3333, 0.459], ["N", 0.6667, 0.6667, 0.459], ["N", 0.8333, 1.0, 0.459], ["N", 0.6667, 0.1667, 0.459], ["N", 0.8333, 0.5, 0.459], ["N", 0.0, 0.8333, 0.459], ["N", 1.0, 0.3333, 0.459], ["Ga", 0.1667, 0.6667, 0.4186], ["Ga", 0.3333, 1.0, 0.4186], ["Ga", 0.1667, 0.1667, 0.4186], ["Ga", 0.3333, 0.5, 0.4186], ["Ga", 0.5, 0.8333, 0.4186], ["Ga", 0.5, 0.3333, 0.4186], ["Ga", 0.6667, 0.6667, 0.4186], ["Ga", 0.8333, 1.0, 0.4186], ["Ga", 0.6667, 0.1667, 0.4186], ["Ga", 0.8333, 0.5, 0.4186], ["Ga", 0.0, 0.8333, 0.4186], ["Ga", 1.0, 0.3333, 0.4186], ["N", 0.0, 0.5, 0.4054], ["N", 0.1667, 0.8333, 0.4054], ["N", 0.0, 0.0, 0.4054], ["N", 0.1667, 0.3333, 0.4054], ["N", 0.3333, 0.6667, 0.4054], ["N", 0.3333, 0.1667, 0.4054], ["N", 0.5, 0.5, 0.4054], ["N", 0.6667, 0.8333, 0.4054], ["N", 0.5, 0.0, 0.4054], ["N", 0.6667, 0.3333, 0.4054], ["N", 0.8333, 0.6667, 0.4054], ["N", 0.8333, 0.1667, 0.4054], ["Ga", 0.0, 0.5, 0.365], ["Ga", 0.1667, 0.8333, 0.365], ["Ga", 0.0, 0.0, 0.365], ["Ga", 0.1667, 0.3333, 0.365], ["Ga", 0.3333, 0.6667, 0.365], ["Ga", 0.3333, 0.1667, 0.365], ["Ga", 0.5, 0.5, 0.365], ["Ga", 0.6667, 0.8333, 0.365], ["Ga", 0.5, 0.0, 0.365], ["Ga", 0.6667, 0.3333, 0.365], ["Ga", 0.8333, 0.6667, 0.365], ["Ga", 0.8333, 0.1667, 0.365], ["N", 0.1667, 0.6667, 0.3517], ["N", 0.3333, 1.0, 0.3517], ["N", 0.1667, 0.1667, 0.3517], ["N", 0.3333, 0.5, 0.3517], ["N", 0.5, 0.8333, 0.3517], ["N", 0.5, 0.3333, 0.3517], ["N", 0.6667, 0.6667, 0.3517], ["N", 0.8333, 1.0, 0.3517], ["N", 0.6667, 0.1667, 0.3517], ["N", 0.8333, 0.5, 0.3517], ["N", 0.0, 0.8333, 0.3517], ["N", 1.0, 0.3333, 0.3517], ["H", 0.3333, 1.0, 0.3307], ["H", 0.1667, 0.1667, 0.3307], ["H", 0.3333, 0.5, 0.3307], ["H", 0.5, 0.8333, 0.3307], ["H", 0.6667, 0.6667, 0.3307], ["H", 0.6667, 0.1667, 0.3307], ["H", 0.8333, 0.5, 0.3307], ["H", 0.0, 0.8333, 0.3307], ["H", 1.0, 0.3333, 0.3307], ["Ga", 0.9904, 0.4958, 0.0005], ["Ga", 0.167, 0.8422, 0.9973], ["Ga", 0.9938, 0.9966, 0.0018], ["Ga", 0.1571, 0.3305, 0.0007], ["Ga", 0.3278, 0.6639, 0.9994], ["Ga", 0.333, 0.1682, 0.002], ["Ga", 0.4916, 0.5032, 0.0029], ["Ga", 0.67, 0.8566, 0.9999], ["Ga", 0.5052, 0.0004, 0.9949], ["Ga", 0.6619, 0.3409, 0.0012], ["Ga", 0.8334, 0.6717, 0.0025], ["Ga", 0.8148, 0.15, 0.0004], ["N", 0.1611, 0.6688, 0.0106], ["N", 0.3348, 0.0019, 0.0124], ["N", 0.1635, 0.1653, 0.0122], ["N", 0.3239, 0.4981, 0.0148], ["N", 0.4918, 0.8317, 0.0123], ["N", 0.4936, 0.337, 0.0146], ["N", 0.6636, 0.6759, 0.0104], ["N", 0.8376, 0.0029, 0.0166], ["N", 0.659, 0.1717, 0.0122], ["N", 0.8287, 0.5042, 0.015], ["N", 0.0014, 0.834, 0.0142], ["N", 0.9869, 0.3251, 0.0123], ["Ga", 0.1662, 0.6678, 0.0525], ["Ga", 0.3341, 0.9993, 0.0528], ["Ga", 0.1663, 0.1665, 0.0536], ["Ga", 0.3317, 0.5001, 0.0544], ["Ga", 0.4984, 0.8337, 0.0529], ["Ga", 0.4995, 0.3332, 0.0546], ["Ga", 0.6668, 0.669, 0.0533], ["Ga", 0.834, 0.0005, 0.0553], ["Ga", 0.6647, 0.1664, 0.053], ["Ga", 0.833, 0.5002, 0.0545], ["Ga", 0.0016, 0.8337, 0.0541], ["Ga", 0.9976, 0.3316, 0.0533], ["N", 0.0, 0.5, 0.0669], ["N", 0.1667, 0.8333, 0.0669], ["N", 0.0, 0.0, 0.0669], ["N", 0.1667, 0.3333, 0.0669], ["N", 0.3333, 0.6667, 0.0669], ["N", 0.3333, 0.1667, 0.0669], ["N", 0.5, 0.5, 0.0669], ["N", 0.6667, 0.8333, 0.0669], ["N", 0.5, 0.0, 0.0669], ["N", 0.6667, 0.3333, 0.0669], ["N", 0.8333, 0.6667, 0.0669], ["N", 0.8333, 0.1667, 0.0669], ["Ga", 0.0, 0.5, 0.1073], ["Ga", 0.1667, 0.8333, 0.1073], ["Ga", 0.0, 0.0, 0.1073], ["Ga", 0.1667, 0.3333, 0.1073], ["Ga", 0.3333, 0.6667, 0.1073], ["Ga", 0.3333, 0.1667, 0.1073], ["Ga", 0.5, 0.5, 0.1073], ["Ga", 0.6667, 0.8333, 0.1073], ["Ga", 0.5, 0.0, 0.1073], ["Ga", 0.6667, 0.3333, 0.1073], ["Ga", 0.8333, 0.6667, 0.1073], ["Ga", 0.8333, 0.1667, 0.1073], ["N", 0.1667, 0.6667, 0.1205], ["N", 0.3333, 1.0, 0.1205], ["N", 0.1667, 0.1667, 0.1205], ["N", 0.3333, 0.5, 0.1205], ["N", 0.5, 0.8333, 0.1205], ["N", 0.5, 0.3333, 0.1205], ["N", 0.6667, 0.6667, 0.1205], ["N", 0.8333, 1.0, 0.1205], ["N", 0.6667, 0.1667, 0.1205], ["N", 0.8333, 0.5, 0.1205], ["N", 0.0, 0.8333, 0.1205], ["N", 1.0, 0.3333, 0.1205], ["Ga", 0.1667, 0.6667, 0.1609], ["Ga", 0.3333, 1.0, 0.1609], ["Ga", 0.1667, 0.1667, 0.1609], ["Ga", 0.3333, 0.5, 0.1609], ["Ga", 0.5, 0.8333, 0.1609], ["Ga", 0.5, 0.3333, 0.1609], ["Ga", 0.6667, 0.6667, 0.1609], ["Ga", 0.8333, 1.0, 0.1609], ["Ga", 0.6667, 0.1667, 0.1609], ["Ga", 0.8333, 0.5, 0.1609], ["Ga", 0.0, 0.8333, 0.1609], ["Ga", 1.0, 0.3333, 0.1609], ["N", 0.0, 0.5, 0.1742], ["N", 0.1667, 0.8333, 0.1742], ["N", 0.0, 0.0, 0.1742], ["N", 0.1667, 0.3333, 0.1742], ["N", 0.3333, 0.6667, 0.1742], ["N", 0.3333, 0.1667, 0.1742], ["N", 0.5, 0.5, 0.1742], ["N", 0.6667, 0.8333, 0.1742], ["N", 0.5, 0.0, 0.1742], ["N", 0.6667, 0.3333, 0.1742], ["N", 0.8333, 0.6667, 0.1742], ["N", 0.8333, 0.1667, 0.1742], ["Ga", 0.0, 0.5, 0.2146], ["Ga", 0.1667, 0.8333, 0.2146], ["Ga", 0.0, 0.0, 0.2146], ["Ga", 0.1667, 0.3333, 0.2146], ["Ga", 0.3333, 0.6667, 0.2146], ["Ga", 0.3333, 0.1667, 0.2146], ["Ga", 0.5, 0.5, 0.2146], ["Ga", 0.6667, 0.8333, 0.2146], ["Ga", 0.5, 0.0, 0.2146], ["Ga", 0.6667, 0.3333, 0.2146], ["Ga", 0.8333, 0.6667, 0.2146], ["Ga", 0.8333, 0.1667, 0.2146], ["N", 0.1667, 0.6667, 0.2278], ["N", 0.3333, 1.0, 0.2278], ["N", 0.1667, 0.1667, 0.2278], ["N", 0.3333, 0.5, 0.2278], ["N", 0.5, 0.8333, 0.2278], ["N", 0.5, 0.3333, 0.2278], ["N", 0.6667, 0.6667, 0.2278], ["N", 0.8333, 1.0, 0.2278], ["N", 0.6667, 0.1667, 0.2278], ["N", 0.8333, 0.5, 0.2278], ["N", 0.0, 0.8333, 0.2278], ["N", 1.0, 0.3333, 0.2278], ["H", 0.3333, 1.0, 0.2489], ["H", 0.1667, 0.1667, 0.2489], ["H", 0.3333, 0.5, 0.2489], ["H", 0.5, 0.8333, 0.2489], ["H", 0.6667, 0.6667, 0.2489], ["H", 0.6667, 0.1667, 0.2489], ["H", 0.8333, 0.5, 0.2489], ["H", 0.0, 0.8333, 0.2489], ["H", 1.0, 0.3333, 0.2489], ["N", 0.8303, 0.1635, 0.8798], ["O", 0.9498, 0.7369, 0.6485], ["O", 0.0372, 0.4033, 0.9113], ["O", 0.1043, 0.401, 0.8659], ["Si", 0.3853, 0.8506, 0.7193], ["Si", 0.3006, 0.4776, 0.9505], ["Si", 0.6884, 0.1244, 0.8593], ["Si", 0.2304, 0.3271, 0.6841], ["O", 0.8862, 0.4353, 0.8729], ["O", 0.1588, 0.9687, 0.6682], ["N", 0.9731, 0.8884, 0.771], ["Si", 0.6668, 0.119, 0.7117], ["Si", 0.0834, 0.881, 0.6398], ["O", 0.3713, 0.1595, 0.7034], ["O", 0.9972, 0.9255, 0.8663], ["O", 0.749, 0.6509, 0.6147], ["Si", 0.0099, 0.5055, 0.6475], ["Si", 0.0929, 0.4075, 0.8291], ["O", 0.3871, 0.1528, 0.8601], ["N", 0.6554, 0.3994, 0.9642], ["O", 0.3752, 0.1906, 0.9596], ["O", 0.3509, 0.7032, 0.7064], ["O", 0.3065, 0.9102, 0.6999], ["N", 0.0382, 0.7115, 0.8913], ["O", 0.6973, 0.771, 0.8526], ["Si", 0.8795, 0.5567, 0.8897], ["O", 0.4256, 0.8675, 0.654], ["O", 0.1649, 0.3447, 0.9629], ["N", 0.8168, 0.9586, 0.8096], ["O", 0.9951, 0.5397, 0.6159], ["Ba", 0.1641, 0.1617, 0.8562], ["O", 0.1981, 0.0927, 0.8035], ["N", 0.3723, 0.3815, 0.6627], ["O", 0.3511, 0.8107, 0.8038], ["O", 0.0206, 0.1461, 0.7732], ["O", 0.1, 0.6827, 0.7836], ["O", 0.9288, 0.9367, 0.9661], ["O", 0.6668, 0.7645, 0.7208], ["O", 0.3184, 0.6822, 0.6143], ["Si", 0.9853, 0.847, 0.9496], ["O", 0.4235, 0.0952, 0.656], ["O", 0.2144, 0.0917, 0.7495], ["Si", 0.6883, 0.9144, 0.7306], ["N", 0.5544, 0.9508, 0.7252], ["N", 0.1687, 0.6343, 0.6616], ["O", 0.639, 0.103, 0.6774], ["O", 0.5335, 0.7379, 0.8147], ["Si", 0.5382, 0.5059, 0.6714], ["O", 0.932, 0.4662, 0.9646], ["O", 0.2418, 0.6494, 0.8857], ["N", 0.1574, 0.9027, 0.9583], ["O", 0.7962, 0.0752, 0.7168], ["O", 0.6652, 0.4872, 0.6593], ["Si", 0.0447, 0.2538, 0.6372], ["O", 0.3004, 0.8341, 0.7487], ["O", 0.436, 0.4537, 0.9638], ["O", 0.628, 0.9631, 0.8469], ["Si", 0.4995, 0.3558, 0.9498], ["O", 0.73, 0.9095, 0.762], ["N", 0.6955, 0.2251, 0.8326], ["O", 0.4798, 0.513, 0.6137], ["O", 0.0976, 0.2086, 0.666], ["O", 0.4368, 0.987, 0.959], ["Si", 0.7987, 0.3183, 0.8068], ["O", 0.3114, 0.6201, 0.7752], ["Si", 0.3339, 0.2161, 0.7308], ["O", 0.4759, 0.2956, 0.7497], ["Si", 0.1951, 0.593, 0.6946], ["Si", 0.2608, 0.7374, 0.7754], ["Ba", 0.9908, 0.3252, 0.7372], ["O", 0.6282, 0.8061, 0.6136], ["Ba", 0.0363, 0.7794, 0.7291], ["O", 0.3427, 0.0542, 0.9135], ["N", 0.7178, 0.4011, 0.7854], ["O", 0.5053, 0.5244, 0.8727], ["Si", 0.6535, 0.365, 0.7491], ["Si", 0.4039, 0.0563, 0.882], ["N", 0.6939, 0.2596, 0.7304], ["Si", 0.6575, 0.6098, 0.8572], ["Si", 0.8218, 0.5045, 0.952], ["N", 0.3111, 0.4759, 0.9143], ["N", 0.8265, 0.6837, 0.6965], ["O", 0.922, 0.1449, 0.6164], ["Si", 0.5311, 0.0371, 0.6509], ["O", 0.1895, 0.4436, 0.6926], ["O", 0.5352, 0.5117, 0.7045], ["N", 0.1928, 0.3442, 0.618], ["Si", 0.689, 0.6278, 0.7166], ["Si", 0.4887, 0.532, 0.906], ["O", 0.5784, 0.6575, 0.6577], ["O", 0.9334, 0.8479, 0.9183], ["Si", 0.6742, 0.8668, 0.8304], ["Ba", 0.4334, 0.11, 0.8092], ["Si", 0.2827, 0.7535, 0.6387], ["O", 0.8918, 0.6424, 0.8151], ["O", 0.3335, 0.6267, 0.9623], ["Si", 0.9379, 0.3285, 0.8838], ["O", 0.7094, 0.5318, 0.7409], ["Si", 0.1774, 0.7414, 0.8719], ["Si", 0.8162, 0.8535, 0.7814], ["O", 0.565, 0.0898, 0.8833], ["O", 0.3073, 0.8958, 0.8712], ["Si", 0.9199, 0.1375, 0.7998], ["O", 0.8329, 0.214, 0.7866], ["O", 0.8928, 0.5002, 0.6679], ["N", 0.7953, 0.6373, 0.8772], ["N", 0.0341, 0.2428, 0.823], ["Si", 0.3234, 0.0215, 0.9463], ["O", 0.0846, 0.5756, 0.7177], ["O", 0.7191, 0.6809, 0.7861], ["O", 0.816, 0.4921, 0.9194], ["Si", 0.9443, 0.7993, 0.8861], ["Si", 0.7356, 0.5576, 0.8017], ["Si", 0.3152, 0.0368, 0.681], ["O", 0.88, 0.6765, 0.9619], ["Si", 0.1036, 0.0521, 0.7762], ["Si", 0.0253, 0.6235, 0.8142], ["O", 0.2503, 0.2873, 0.7161], ["Si", 0.1899, 0.494, 0.8962], ["O", 0.6347, 0.5186, 0.829], ["O", 0.5873, 0.6792, 0.9194], ["O", 0.3726, 0.2406, 0.6154], ["Si", 0.373, 0.6701, 0.8074], ["Si", 0.831, 0.6058, 0.6679], ["N", 0.975, 0.4515, 0.8158], ["O", 0.1977, 0.8378, 0.6237], ["Ba", 0.7095, 0.9402, 0.9207], ["O", 0.9883, 0.3512, 0.6502], ["O", 0.0601, 0.9739, 0.6176], ["O", 0.2592, 0.5366, 0.8254], ["O", 0.5027, 0.3962, 0.9179], ["O", 0.5842, 0.0675, 0.6193], ["O", 0.6931, 0.0033, 0.9741], ["Si", 0.3466, 0.3603, 0.6277], ["O", 0.1305, 0.7005, 0.8397], ["Si", 0.6209, 0.669, 0.6255]]}, "structure_after_r2scan": {"lattice_angstrom": [[9.567, 5.524, 0.0], [-9.567, 5.524, 0.0], [0.0, 0.0, 48.414]], "sites_fractional": [["Ga", 0.0037, 0.5035, 0.5793], ["Ga", 0.1702, 0.8334, 0.5812], ["Ga", 0.0046, 0.0017, 0.5849], ["Ga", 0.1724, 0.3368, 0.5799], ["Ga", 0.3363, 0.6697, 0.5775], ["Ga", 0.3354, 0.1708, 0.5808], ["Ga", 0.5018, 0.502, 0.5748], ["Ga", 0.6651, 0.8334, 0.5773], ["Ga", 0.5143, 0.0072, 0.5834], ["Ga", 0.6713, 0.3343, 0.5737], ["Ga", 0.827, 0.668, 0.5798], ["Ga", 0.8508, 0.1627, 0.5824], ["N", 0.1677, 0.6701, 0.5657], ["N", 0.341, 0.0035, 0.5697], ["N", 0.1668, 0.1644, 0.567], ["N", 0.3345, 0.5022, 0.5645], ["N", 0.5015, 0.8412, 0.5658], ["N", 0.5043, 0.3338, 0.5649], ["N", 0.6654, 0.6678, 0.5634], ["N", 0.8377, 0.9956, 0.5666], ["N", 0.6805, 0.1699, 0.5678], ["N", 0.8353, 0.504, 0.5664], ["N", 0.0013, 0.8309, 0.5679], ["N", 0.0039, 0.3357, 0.5671], ["Ga", 0.1666, 0.6678, 0.5259], ["Ga", 0.3346, 0.0001, 0.5275], ["Ga", 0.1653, 0.1651, 0.5269], ["Ga", 0.3321, 0.4999, 0.5251], ["Ga", 0.5002, 0.8348, 0.526], ["Ga", 0.4992, 0.3327, 0.5247], ["Ga", 0.6672, 0.6675, 0.5245], ["Ga", 0.8352, 0.9996, 0.5265], ["Ga", 0.6687, 0.1647, 0.5263], ["Ga", 0.835, 0.5025, 0.5256], ["Ga", 0.0004, 0.8339, 0.5273], ["Ga", 0.0003, 0.3332, 0.5266], ["N", 0.0, 0.5, 0.5127], ["N", 0.1667, 0.8333, 0.5127], ["N", 0.0, 0.0, 0.5127], ["N", 0.1667, 0.3333, 0.5127], ["N", 0.3333, 0.6667, 0.5127], ["N", 0.3333, 0.1667, 0.5127], ["N", 0.5, 0.5, 0.5127], ["N", 0.6667, 0.8333, 0.5127], ["N", 0.5, 0.0, 0.5127], ["N", 0.6667, 0.3333, 0.5127], ["N", 0.8333, 0.6667, 0.5127], ["N", 0.8333, 0.1667, 0.5127], ["Ga", 0.0, 0.5, 0.4722], ["Ga", 0.1667, 0.8333, 0.4722], ["Ga", 0.0, 0.0, 0.4722], ["Ga", 0.1667, 0.3333, 0.4722], ["Ga", 0.3333, 0.6667, 0.4722], ["Ga", 0.3333, 0.1667, 0.4722], ["Ga", 0.5, 0.5, 0.4722], ["Ga", 0.6667, 0.8333, 0.4722], ["Ga", 0.5, 0.0, 0.4722], ["Ga", 0.6667, 0.3333, 0.4722], ["Ga", 0.8333, 0.6667, 0.4722], ["Ga", 0.8333, 0.1667, 0.4722], ["N", 0.1667, 0.6667, 0.459], ["N", 0.3333, 1.0, 0.459], ["N", 0.1667, 0.1667, 0.459], ["N", 0.3333, 0.5, 0.459], ["N", 0.5, 0.8333, 0.459], ["N", 0.5, 0.3333, 0.459], ["N", 0.6667, 0.6667, 0.459], ["N", 0.8333, 1.0, 0.459], ["N", 0.6667, 0.1667, 0.459], ["N", 0.8333, 0.5, 0.459], ["N", 0.0, 0.8333, 0.459], ["N", 1.0, 0.3333, 0.459], ["Ga", 0.1667, 0.6667, 0.4186], ["Ga", 0.3333, 1.0, 0.4186], ["Ga", 0.1667, 0.1667, 0.4186], ["Ga", 0.3333, 0.5, 0.4186], ["Ga", 0.5, 0.8333, 0.4186], ["Ga", 0.5, 0.3333, 0.4186], ["Ga", 0.6667, 0.6667, 0.4186], ["Ga", 0.8333, 1.0, 0.4186], ["Ga", 0.6667, 0.1667, 0.4186], ["Ga", 0.8333, 0.5, 0.4186], ["Ga", 0.0, 0.8333, 0.4186], ["Ga", 1.0, 0.3333, 0.4186], ["N", 0.0, 0.5, 0.4054], ["N", 0.1667, 0.8333, 0.4054], ["N", 0.0, 0.0, 0.4054], ["N", 0.1667, 0.3333, 0.4054], ["N", 0.3333, 0.6667, 0.4054], ["N", 0.3333, 0.1667, 0.4054], ["N", 0.5, 0.5, 0.4054], ["N", 0.6667, 0.8333, 0.4054], ["N", 0.5, 0.0, 0.4054], ["N", 0.6667, 0.3333, 0.4054], ["N", 0.8333, 0.6667, 0.4054], ["N", 0.8333, 0.1667, 0.4054], ["Ga", 0.0, 0.5, 0.365], ["Ga", 0.1667, 0.8333, 0.365], ["Ga", 0.0, 0.0, 0.365], ["Ga", 0.1667, 0.3333, 0.365], ["Ga", 0.3333, 0.6667, 0.365], ["Ga", 0.3333, 0.1667, 0.365], ["Ga", 0.5, 0.5, 0.365], ["Ga", 0.6667, 0.8333, 0.365], ["Ga", 0.5, 0.0, 0.365], ["Ga", 0.6667, 0.3333, 0.365], ["Ga", 0.8333, 0.6667, 0.365], ["Ga", 0.8333, 0.1667, 0.365], ["N", 0.1667, 0.6667, 0.3517], ["N", 0.3333, 1.0, 0.3517], ["N", 0.1667, 0.1667, 0.3517], ["N", 0.3333, 0.5, 0.3517], ["N", 0.5, 0.8333, 0.3517], ["N", 0.5, 0.3333, 0.3517], ["N", 0.6667, 0.6667, 0.3517], ["N", 0.8333, 1.0, 0.3517], ["N", 0.6667, 0.1667, 0.3517], ["N", 0.8333, 0.5, 0.3517], ["N", 0.0, 0.8333, 0.3517], ["N", 1.0, 0.3333, 0.3517], ["H", 0.3333, 1.0, 0.3307], ["H", 0.1667, 0.1667, 0.3307], ["H", 0.3333, 0.5, 0.3307], ["H", 0.5, 0.8333, 0.3307], ["H", 0.6667, 0.6667, 0.3307], ["H", 0.6667, 0.1667, 0.3307], ["H", 0.8333, 0.5, 0.3307], ["H", 0.0, 0.8333, 0.3307], ["H", 1.0, 0.3333, 0.3307], ["Ga", 0.9929, 0.4944, 0.0006], ["Ga", 0.1684, 0.8407, 0.9974], ["Ga", 0.9947, 0.9942, 0.0014], ["Ga", 0.1597, 0.3299, 0.0003], ["Ga", 0.3308, 0.6628, 0.999], ["Ga", 0.3347, 0.1671, 0.0017], ["Ga", 0.494, 0.5016, 0.0024], ["Ga", 0.6726, 0.856, 0.9991], ["Ga", 0.5044, 0.9987, 0.9957], ["Ga", 0.6645, 0.3392, 0.0012], ["Ga", 0.8352, 0.6697, 0.0019], ["Ga", 0.8169, 0.1481, 0.9995], ["N", 0.1639, 0.6675, 0.0107], ["N", 0.3354, 0.0011, 0.0127], ["N", 0.165, 0.1638, 0.012], ["N", 0.3268, 0.4971, 0.0146], ["N", 0.4945, 0.8311, 0.0124], ["N", 0.4958, 0.3358, 0.0145], ["N", 0.6657, 0.6746, 0.0101], ["N", 0.8393, 0.0015, 0.0165], ["N", 0.6612, 0.1694, 0.0122], ["N", 0.8308, 0.5031, 0.015], ["N", 0.0023, 0.8319, 0.0143], ["N", 0.9895, 0.3239, 0.0122], ["Ga", 0.1666, 0.6677, 0.0524], ["Ga", 0.3339, 0.9993, 0.0529], ["Ga", 0.1663, 0.1663, 0.0533], ["Ga", 0.332, 0.5, 0.0542], ["Ga", 0.4988, 0.8335, 0.0528], ["Ga", 0.4995, 0.3332, 0.0544], ["Ga", 0.6671, 0.6691, 0.053], ["Ga", 0.8342, 0.0005, 0.0551], ["Ga", 0.6652, 0.1662, 0.0529], ["Ga", 0.8332, 0.5003, 0.0544], ["Ga", 0.0014, 0.8334, 0.054], ["Ga", 0.9978, 0.3311, 0.053], ["N", 0.0, 0.5, 0.0669], ["N", 0.1667, 0.8333, 0.0669], ["N", 0.0, 0.0, 0.0669], ["N", 0.1667, 0.3333, 0.0669], ["N", 0.3333, 0.6667, 0.0669], ["N", 0.3333, 0.1667, 0.0669], ["N", 0.5, 0.5, 0.0669], ["N", 0.6667, 0.8333, 0.0669], ["N", 0.5, 0.0, 0.0669], ["N", 0.6667, 0.3333, 0.0669], ["N", 0.8333, 0.6667, 0.0669], ["N", 0.8333, 0.1667, 0.0669], ["Ga", 0.0, 0.5, 0.1073], ["Ga", 0.1667, 0.8333, 0.1073], ["Ga", 0.0, 0.0, 0.1073], ["Ga", 0.1667, 0.3333, 0.1073], ["Ga", 0.3333, 0.6667, 0.1073], ["Ga", 0.3333, 0.1667, 0.1073], ["Ga", 0.5, 0.5, 0.1073], ["Ga", 0.6667, 0.8333, 0.1073], ["Ga", 0.5, 0.0, 0.1073], ["Ga", 0.6667, 0.3333, 0.1073], ["Ga", 0.8333, 0.6667, 0.1073], ["Ga", 0.8333, 0.1667, 0.1073], ["N", 0.1667, 0.6667, 0.1205], ["N", 0.3333, 1.0, 0.1205], ["N", 0.1667, 0.1667, 0.1205], ["N", 0.3333, 0.5, 0.1205], ["N", 0.5, 0.8333, 0.1205], ["N", 0.5, 0.3333, 0.1205], ["N", 0.6667, 0.6667, 0.1205], ["N", 0.8333, 1.0, 0.1205], ["N", 0.6667, 0.1667, 0.1205], ["N", 0.8333, 0.5, 0.1205], ["N", 0.0, 0.8333, 0.1205], ["N", 1.0, 0.3333, 0.1205], ["Ga", 0.1667, 0.6667, 0.1609], ["Ga", 0.3333, 1.0, 0.1609], ["Ga", 0.1667, 0.1667, 0.1609], ["Ga", 0.3333, 0.5, 0.1609], ["Ga", 0.5, 0.8333, 0.1609], ["Ga", 0.5, 0.3333, 0.1609], ["Ga", 0.6667, 0.6667, 0.1609], ["Ga", 0.8333, 1.0, 0.1609], ["Ga", 0.6667, 0.1667, 0.1609], ["Ga", 0.8333, 0.5, 0.1609], ["Ga", 0.0, 0.8333, 0.1609], ["Ga", 1.0, 0.3333, 0.1609], ["N", 0.0, 0.5, 0.1742], ["N", 0.1667, 0.8333, 0.1742], ["N", 0.0, 0.0, 0.1742], ["N", 0.1667, 0.3333, 0.1742], ["N", 0.3333, 0.6667, 0.1742], ["N", 0.3333, 0.1667, 0.1742], ["N", 0.5, 0.5, 0.1742], ["N", 0.6667, 0.8333, 0.1742], ["N", 0.5, 0.0, 0.1742], ["N", 0.6667, 0.3333, 0.1742], ["N", 0.8333, 0.6667, 0.1742], ["N", 0.8333, 0.1667, 0.1742], ["Ga", 0.0, 0.5, 0.2146], ["Ga", 0.1667, 0.8333, 0.2146], ["Ga", 0.0, 0.0, 0.2146], ["Ga", 0.1667, 0.3333, 0.2146], ["Ga", 0.3333, 0.6667, 0.2146], ["Ga", 0.3333, 0.1667, 0.2146], ["Ga", 0.5, 0.5, 0.2146], ["Ga", 0.6667, 0.8333, 0.2146], ["Ga", 0.5, 0.0, 0.2146], ["Ga", 0.6667, 0.3333, 0.2146], ["Ga", 0.8333, 0.6667, 0.2146], ["Ga", 0.8333, 0.1667, 0.2146], ["N", 0.1667, 0.6667, 0.2278], ["N", 0.3333, 1.0, 0.2278], ["N", 0.1667, 0.1667, 0.2278], ["N", 0.3333, 0.5, 0.2278], ["N", 0.5, 0.8333, 0.2278], ["N", 0.5, 0.3333, 0.2278], ["N", 0.6667, 0.6667, 0.2278], ["N", 0.8333, 1.0, 0.2278], ["N", 0.6667, 0.1667, 0.2278], ["N", 0.8333, 0.5, 0.2278], ["N", 0.0, 0.8333, 0.2278], ["N", 1.0, 0.3333, 0.2278], ["H", 0.3333, 1.0, 0.2489], ["H", 0.1667, 0.1667, 0.2489], ["H", 0.3333, 0.5, 0.2489], ["H", 0.5, 0.8333, 0.2489], ["H", 0.6667, 0.6667, 0.2489], ["H", 0.6667, 0.1667, 0.2489], ["H", 0.8333, 0.5, 0.2489], ["H", 0.0, 0.8333, 0.2489], ["H", 1.0, 0.3333, 0.2489], ["N", 0.8367, 0.158, 0.8819], ["O", 0.951, 0.7187, 0.6489], ["O", 0.0482, 0.4034, 0.9116], ["O", 0.1118, 0.3919, 0.8662], ["Si", 0.3903, 0.8339, 0.719], ["Si", 0.3069, 0.4759, 0.95], ["Si", 0.6962, 0.1177, 0.8608], ["Si", 0.2334, 0.3189, 0.6846], ["O", 0.8965, 0.429, 0.8728], ["O", 0.1605, 0.9492, 0.6688], ["N", 0.975, 0.8784, 0.7711], ["Si", 0.6707, 0.1039, 0.7117], ["Si", 0.0837, 0.8636, 0.6404], ["O", 0.3662, 0.1448, 0.703], ["O", 0.0074, 0.9165, 0.8661], ["O", 0.7546, 0.6497, 0.6145], ["Si", 0.008, 0.4858, 0.6471], ["Si", 0.0994, 0.4003, 0.8291], ["O", 0.3976, 0.1508, 0.8608], ["N", 0.6594, 0.3954, 0.964], ["O", 0.3793, 0.186, 0.9601], ["O", 0.3512, 0.6852, 0.7059], ["O", 0.3165, 0.8991, 0.6998], ["N", 0.0465, 0.7041, 0.8919], ["O", 0.7057, 0.7621, 0.8533], ["Si", 0.8883, 0.5492, 0.8897], ["O", 0.4253, 0.8533, 0.6535], ["O", 0.1702, 0.3444, 0.9626], ["N", 0.8224, 0.9504, 0.8104], ["O", 0.9925, 0.5234, 0.6158], ["Ba", 0.1706, 0.1527, 0.8551], ["O", 0.2027, 0.0843, 0.8031], ["N", 0.3771, 0.3814, 0.6632], ["O", 0.3573, 0.8053, 0.8041], ["O", 0.0233, 0.1366, 0.7734], ["O", 0.107, 0.6738, 0.7837], ["O", 0.932, 0.9313, 0.9659], ["O", 0.6877, 0.7591, 0.7217], ["O", 0.3183, 0.6679, 0.6141], ["Si", 0.9892, 0.8424, 0.9493], ["O", 0.4266, 0.0828, 0.6561], ["O", 0.2129, 0.0807, 0.7489], ["Si", 0.6965, 0.9037, 0.7313], ["N", 0.5598, 0.9339, 0.7247], ["N", 0.167, 0.6155, 0.6612], ["O", 0.6413, 0.0869, 0.6774], ["O", 0.5395, 0.7329, 0.8161], ["Si", 0.5443, 0.5025, 0.6721], ["O", 0.936, 0.4627, 0.9648], ["O", 0.252, 0.6445, 0.8846], ["N", 0.1609, 0.8989, 0.9586], ["O", 0.8027, 0.0648, 0.7175], ["O", 0.6668, 0.4785, 0.6592], ["Si", 0.0523, 0.2415, 0.6368], ["O", 0.3065, 0.8214, 0.7484], ["O", 0.4401, 0.449, 0.9637], ["O", 0.6384, 0.9548, 0.8495], ["Si", 0.5033, 0.3505, 0.9497], ["O", 0.7297, 0.8985, 0.7633], ["N", 0.702, 0.2164, 0.8339], ["O", 0.4854, 0.5102, 0.6141], ["O", 0.1063, 0.1975, 0.6654], ["O", 0.4394, 0.9825, 0.9599], ["Si", 0.8036, 0.3084, 0.8078], ["O", 0.3218, 0.6149, 0.7758], ["Si", 0.3357, 0.2046, 0.7309], ["O", 0.4778, 0.2785, 0.7497], ["Si", 0.1924, 0.5783, 0.6948], ["Si", 0.268, 0.7297, 0.7756], ["Ba", 0.9884, 0.3186, 0.7392], ["O", 0.6318, 0.802, 0.6139], ["Ba", 0.0485, 0.7833, 0.7287], ["O", 0.348, 0.0484, 0.9139], ["N", 0.7213, 0.388, 0.786], ["O", 0.5125, 0.517, 0.8727], ["Si", 0.6558, 0.3494, 0.7493], ["Si", 0.4109, 0.0514, 0.8824], ["N", 0.6978, 0.2462, 0.7301], ["Si", 0.6653, 0.6008, 0.8573], ["Si", 0.826, 0.4997, 0.9517], ["N", 0.3197, 0.4731, 0.9141], ["N", 0.8338, 0.6629, 0.6976], ["O", 0.9395, 0.1303, 0.6141], ["Si", 0.533, 0.023, 0.651], ["O", 0.1768, 0.4238, 0.6929], ["O", 0.5426, 0.5073, 0.7052], ["N", 0.1997, 0.3425, 0.6182], ["Si", 0.6979, 0.6156, 0.7177], ["Si", 0.496, 0.5239, 0.9059], ["O", 0.5876, 0.6549, 0.6584], ["O", 0.9397, 0.842, 0.918], ["Si", 0.6821, 0.86, 0.8317], ["Ba", 0.4428, 0.1086, 0.8096], ["Si", 0.2817, 0.7377, 0.6387], ["O", 0.8968, 0.6335, 0.8144], ["O", 0.3408, 0.6252, 0.9622], ["Si", 0.9471, 0.3231, 0.8845], ["O", 0.7095, 0.5159, 0.7422], ["Si", 0.1845, 0.7362, 0.8718], ["Si", 0.8189, 0.8432, 0.7821], ["O", 0.5706, 0.0815, 0.8846], ["O", 0.3133, 0.8917, 0.8713], ["Si", 0.9248, 0.1284, 0.8004], ["O", 0.8356, 0.2032, 0.7877], ["O", 0.8886, 0.4766, 0.6673], ["N", 0.8034, 0.6286, 0.8772], ["N", 0.0407, 0.2359, 0.8232], ["Si", 0.3269, 0.0165, 0.9465], ["O", 0.0857, 0.5686, 0.7179], ["O", 0.721, 0.6704, 0.7866], ["O", 0.822, 0.4836, 0.9193], ["Si", 0.9519, 0.7906, 0.886], ["Si", 0.7398, 0.5471, 0.8016], ["Si", 0.3183, 0.0224, 0.681], ["O", 0.8841, 0.6719, 0.9618], ["Si", 0.1051, 0.042, 0.7762], ["Si", 0.0307, 0.6154, 0.8142], ["O", 0.2598, 0.2845, 0.7164], ["Si", 0.1985, 0.4896, 0.8955], ["O", 0.6409, 0.5083, 0.8293], ["O", 0.5979, 0.6671, 0.9203], ["O", 0.3762, 0.2367, 0.6159], ["Si", 0.3802, 0.6655, 0.8081], ["Si", 0.8337, 0.5879, 0.6685], ["N", 0.9804, 0.4434, 0.8161], ["O", 0.1977, 0.8224, 0.6238], ["Ba", 0.7098, 0.931, 0.919], ["O", 0.9815, 0.3283, 0.6484], ["O", 0.0631, 0.9587, 0.6182], ["O", 0.2649, 0.5314, 0.826], ["O", 0.5036, 0.384, 0.9177], ["O", 0.5866, 0.0565, 0.6193], ["O", 0.7, 0.0014, 0.9732], ["Si", 0.3527, 0.3582, 0.6283], ["O", 0.1344, 0.6955, 0.8398], ["Si", 0.6266, 0.6659, 0.626]]}, "definitions": "The barrier for holes is the channel's valence edge less the insulator's, and that for electrons is the insulator's conduction edge less the channel's. By our own rule, the glass's valence edge passes over one filled level for every 20 anions, which in oxides usually puts it 0.2 to 0.7 eV under the highest, and with nitrogen can put it further. Its conduction edge passes over up to as many empty levels that are spread over fewer than ten atoms.", "run_times": ["r²SCAN and HSE06 on the channel's crystal (4 atoms): 11 s on 16 vCPUs (Intel Xeon).", "melt, quench and vibrations of the glass with PET-MAD, 6 runs (112 atoms): 2,120 to 2,787 s each on 4 vCPUs (AMD EPYC).", "r²SCAN relaxation of the glass in the DFT code, 6 runs (112 atoms): 194 to 450 s each on 16 vCPUs (Intel Xeon).", "levels of the glass in the DFT code, once with HSE06 and twice with dielectric-dependent PBE0, 6 runs (112 atoms): 291 to 710 s each on 16 vCPUs (Intel Xeon).", "melt and quench of the insulator on the channel with PET-MAD, 10 runs (304 atoms): 687 to 2,940 s each on 16 vCPUs (AMD EPYC, Intel Xeon).", "r²SCAN relaxation of the stack in the DFT code, 10 runs (394 atoms): 501 to 1,030 s each on 16 vCPUs (Intel Xeon)."]}